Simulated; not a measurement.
{"formula": "Y2MgRuC", "space_group": "P4/mmm", "property": "Bader charges", "method": {"name": "r²SCAN, with Bader's analysis of the density", "program": "our DFT code", "known_error": "In our tests on over 100 crystals, our DFT code's and VASP's mean charges of an element differed by 0.01 e in the median, and by about 0.3 e at most, in perchlorates, where our DFT code's match a calculation with all the electrons."}, "notes": ["A Bader charge is not an oxidation state: in a salt it's usually smaller, and in an alloy it also counts how the atoms share the space.", "Our own script averages the atoms' charges, and gives any maximum of the density on a bond between two like atoms of a non-metal or metalloid to those atoms.", "Electrons between the atoms, as in an electride, count as an atom's unless the density has a maximum there."], "structure": {"cell": {"a": 5.031, "c": 3.924}, "sites": [["Y", "2e", 0, 0.5, 0.5], ["Mg", "1a", 0, 0, 0], ["Ru", "1c", 0.5, 0.5, 0], ["C", "1d", 0.5, 0.5, 0.5]], "relaxed_in": "r²SCAN", "starting_structure": "a calculated one from the Alexandria database"}, "values": {"mean_charges_e": {"Y": 1.52, "Mg": -0.04, "Ru": -1.41, "C": -1.59}, "mean_basin_volumes_Å3": {"Y": 17.2, "Mg": 20.4, "Ru": 31.3, "C": 13.2}}, "ground_state": {"method": "r²SCAN", "program": "our DFT code", "energy_above_hull_meV_per_atom": 0, "magnetic_order": "none"}, "run_times": {"this_property": ["Our DFT code, r²SCAN single point with Bader charges (5 atoms, 882 k-points): 10 s on 4 vCPUs (AMD EPYC)."]}}